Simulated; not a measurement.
{"formula": "La2Y3Ge4", "space_group": "P2_1/c", "property": "electric field gradients and quadrupole couplings", "method": {"name": "r²SCAN", "program": "dft", "known_error": "In our tests on 74 crystals, none a known magnet or with a U, 83 quadrupole couplings lay typically 10% from the measured ones, but small ones can be far off, and in four salts with nearly degenerate d orbitals Fe's Mössbauer splittings were mostly 1.6 to 3 times too large."}, "notes": ["The gradients are for atoms at rest. Vzz is the tensor's principal value of largest size. A coupling is the size of eQVzz/h, for the isotope's tabulated quadrupole moment Q (Stone, IAEA, INDC(NDS)-0833, 2021). A site's number counts its element's sites in the structure's order.", "The gradients are those of the magnetic state, whose order, uneven filling of the orbitals or slight distortion can give a site a gradient or an asymmetry that the structure's symmetry forbids. Where it makes a site's atoms differ, the largest is given. An NQR line leaves out the hyperfine field of that order, which would split it."], "caution": "Some of these results are doubtful; see the notes after them.", "values": {"sites": {"La": {"Vzz_1e21_V_per_m2": 4.83, "asymmetry": 0.81, "Vzz_axis": "at 82° to its shortest bond (to Ge)", "isotope": "139La", "quadrupole_coupling_size_MHz": 24.1, "highest_NQR_line_MHz": 4.79}, "Y1": {"Vzz_1e21_V_per_m2": 1.83, "asymmetry": 0.56}, "Y2": {"Vzz_1e21_V_per_m2": -3.35, "asymmetry": 0.56}, "Ge1": {"Vzz_1e21_V_per_m2": 11.1, "asymmetry": 0.31, "isotope": "73Ge", "quadrupole_coupling_size_MHz": 52.5, "highest_NQR_line_MHz": 8.69}, "Ge2": {"Vzz_1e21_V_per_m2": 3.71, "asymmetry": 0.87, "isotope": "73Ge", "quadrupole_coupling_size_MHz": 17.6, "highest_NQR_line_MHz": 2.74}}}, "structure": {"cell": {"a": 8.118, "b": 7.934, "c": 7.82, "beta": 112.11}, "sites": [["La", "4e", 0.3032, 0.1811, 0.437], ["Y", "2a", 0, 0, 0], ["Y", "4e", 0.2628, 0.6603, 0.2704], ["Ge", "4e", 0.0033, 0.1273, 0.6266], ["Ge", "4e", 0.4078, 0.5405, 0.6695]], "relaxed_in": "r²SCAN", "starting_structure": "a calculated one from the Alexandria database"}, "ground_state": {"method": "r²SCAN", "program": "dft", "energy_above_hull_meV_per_atom": 0, "magnetic_order": "ferromagnetic", "kind_of_order_is_decided_in_this_method": false}, "notes_on_the_results": {"notes": ["At Y1, Y2, Ge1 and Ge2, a coarser mesh of k-points may change the gradient by up to a quarter, or by 0.04 × 10²¹ V/m² where it is small.", "Where the asymmetry is near 1, Vzz's sign and axis say little.", "The remaining notes are on the crystal's structure and ground state.", "The magnetic order is undecided, since no order with opposed spins was tried. DFT often gives a metal weak moments that the real one lacks, so this one's may not be real."]}, "run_times": {"this_property": ["r²SCAN single point with electric field gradients, 2 runs (18 atoms, spin-polarised): 1.7 min (192 k-points) and 3.4 min (392 k-points) on 16 vCPUs (AMD EPYC)."]}}